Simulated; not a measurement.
{"formula": "KHo2CuSe4", "space_group": "Cmcm", "property": "infrared spectrum", "method": {"name": "r²SCAN+rVV10, from the harmonic vibrations at Γ and the Born charges, with the response to a field in r²SCAN", "program": "our DFT code", "known_error": "In our tests of r²SCAN on 200 measured infrared and Raman lines of 41 crystals, half of the frequencies were within 1.6% and nine in ten within 7%, soft ones worst, but no intensity was compared with a measurement; none of those tests used our PAW files with 4f in the core."}, "notes": ["By symmetry, the optical modes are 7Ag + 5B1g + 2B2g + 7B3g, seen in Raman spectra alone; 8B1u + 8B2u + 5B3u, seen in infrared spectra alone; and 3Au, seen in neither.", "Only a few kinds of bond are examined in naming a mode's motion, so it may also stretch others.", "The lines are at their harmonic, transverse frequencies. Stability away from Γ wasn't calculated. Intensities are areas, averaged over directions and for a mole of the formula as it's written. A relative one has the largest as 100, and is null where symmetry forbids the line. Brackets give the direction of the field that is absorbed. Only the main shares of the kinetic energy are given.", "The remaining notes are on the crystal's structure and ground state.", "Ho is calculated as trivalent, with its 4f electrons held in the core, so their moment and levels are left out. Its PAW file is pslibrary's, regenerated with an added f projector that was set by agreement with VASP.", "r²SCAN+rVV10 puts Cu's and Ag's filled d levels too high, so such a compound's gap is typically 0.6 to 1.1 eV too narrow, and can close."], "caution": "Some of these results are doubtful; see the notes after them.", "structure": {"cell": {"a": 4.06, "b": 13.796, "c": 14.148}, "sites": [["K", "4c", 0, 0.1125, 0.25], ["Ho", "8f", 0, 0.3655, 0.0647], ["Cu", "4c", 0, 0.8399, 0.25], ["Se", "4a", 0, 0, 0], ["Se", "4c", 0, 0.4369, 0.25], ["Se", "8f", 0, 0.2664, 0.6122]], "relaxed_in": "r²SCAN+rVV10", "starting_structure": "a measured one from the Crystallography Open Database"}, "values": {"infrared_active_lines": 21, "strongest_line_cm-1": 164, "its_intensity_km_per_mol": 300, "total_intensity_km_per_mol": 1649, "highest_polar_longitudinal_frequency_cm-1": 221, "lines": [{"frequency_cm-1": 25, "symmetry": "B1u (∥ c)", "relative_intensity": 2, "raman_active": false, "kinetic_energy": "Ho 46%, Se 44%"}, {"frequency_cm-1": 39, "symmetry": "Au", "relative_intensity": null, "raman_active": false, "kinetic_energy": "Ho 65%, Se 35%"}, {"frequency_cm-1": 52, "symmetry": "B1g", "relative_intensity": null, "raman_active": true, "kinetic_energy": "Se 38%, Cu 34%, Ho 20%"}, {"frequency_cm-1": 65, "symmetry": "B3u (∥ a)", "relative_intensity": 2, "raman_active": false, "kinetic_energy": "Cu 48%, Se 33%, Ho 17%"}, {"frequency_cm-1": 68, "symmetry": "B2g", "relative_intensity": null, "raman_active": true, "kinetic_energy": "Ho 83%, Se 17%"}, {"frequency_cm-1": 68, "symmetry": "Ag", "relative_intensity": null, "raman_active": true, "kinetic_energy": "Se 45%, Cu 27%, K 15%"}, {"frequency_cm-1": 68, "symmetry": "B2u (∥ b)", "relative_intensity": 2, "raman_active": false, "kinetic_energy": "Se 73%, Ho 24%"}, {"frequency_cm-1": 69, "symmetry": "B1g", "relative_intensity": null, "raman_active": true, "kinetic_energy": "Ho 58%, Cu 22%, Se 21%"}, {"frequency_cm-1": 71, "symmetry": "B3g", "relative_intensity": null, "raman_active": true, "kinetic_energy": "Ho 71%, Se 17%"}, {"frequency_cm-1": 74, "symmetry": "B2u (∥ b)", "relative_intensity": 0, "raman_active": false, "kinetic_energy": "Se 63%, Cu 19%, Ho 16%"}, {"frequency_cm-1": 76, "symmetry": "B1u (∥ c)", "relative_intensity": 12, "raman_active": false, "kinetic_energy": "Se 75%, Ho 21%"}, {"frequency_cm-1": 89, "symmetry": "B3g", "relative_intensity": null, "raman_active": true, "kinetic_energy": "K 45%, Se 29%, Ho 23%"}, {"frequency_cm-1": 99, "symmetry": "B3g", "relative_intensity": null, "raman_active": true, "kinetic_energy": "Cu 71%, Se 22%"}, {"frequency_cm-1": 100, "symmetry": "B1u (∥ c)", "relative_intensity": 9, "raman_active": false, "kinetic_energy": "K 61%, Cu 21%"}, {"frequency_cm-1": 101, "symmetry": "Ag", "relative_intensity": null, "raman_active": true, "kinetic_energy": "Ho 68%, Cu 22%"}, {"frequency_cm-1": 109, "symmetry": "B1u (∥ c)", "relative_intensity": 4, "raman_active": false, "kinetic_energy": "Cu 43%, Ho 24%, K 18%"}, {"frequency_cm-1": 109, "symmetry": "Ag", "relative_intensity": null, "raman_active": true, "kinetic_energy": "Ho 61%, Se 28%"}, {"frequency_cm-1": 111, "symmetry": "B2u (∥ b)", "relative_intensity": 16, "raman_active": false, "kinetic_energy": "Ho 60%, Cu 19%"}, {"frequency_cm-1": 116, "symmetry": "B3g", "relative_intensity": null, "raman_active": true, "kinetic_energy": "Ho 47%, K 34%, Se 16%"}, {"frequency_cm-1": 121, "symmetry": "B3u (∥ a)", "relative_intensity": 40, "raman_active": false, "kinetic_energy": "K 45%, Se 23%, Ho 23%"}, {"frequency_cm-1": 123, "symmetry": "B1g", "relative_intensity": null, "raman_active": true, "kinetic_energy": "K 57%, Se 20%"}, {"frequency_cm-1": 131, "symmetry": "Au", "relative_intensity": null, "raman_active": false, "kinetic_energy": "Se 72%, Ho 28%"}, {"frequency_cm-1": 133, "symmetry": "B3u (∥ a)", "relative_intensity": 88, "raman_active": false, "kinetic_energy": "Se 84%"}, {"frequency_cm-1": 140, "symmetry": "Au", "relative_intensity": null, "raman_active": false, "kinetic_energy": "Se 93%"}, {"frequency_cm-1": 141, "symmetry": "B2u (∥ b)", "relative_intensity": 25, "raman_active": false, "kinetic_energy": "K 69%"}, {"frequency_cm-1": 146, "symmetry": "B2g", "relative_intensity": null, "raman_active": true, "kinetic_energy": "Se 83%, Ho 17%"}, {"frequency_cm-1": 151, "symmetry": "Ag", "relative_intensity": null, "raman_active": true, "kinetic_energy": "K 73%"}, {"frequency_cm-1": 151, "symmetry": "B3u (∥ a)", "relative_intensity": 54, "raman_active": false, "kinetic_energy": "Se 55%, K 36%"}, {"frequency_cm-1": 154, "symmetry": "B1u (∥ c)", "relative_intensity": 57, "raman_active": false, "kinetic_energy": "Se 63%, Ho 35%"}, {"frequency_cm-1": 156, "symmetry": "B1g", "relative_intensity": null, "raman_active": true, "kinetic_energy": "Se 60%, K 30%"}, {"frequency_cm-1": 163, "symmetry": "B1u (∥ c)", "relative_intensity": 28, "raman_active": false, "kinetic_energy": "Se 92%"}, {"frequency_cm-1": 164, "symmetry": "B2u (∥ b)", "relative_intensity": 100, "raman_active": false, "kinetic_energy": "Se 62%, Ho 22%, Cu 16%"}, {"frequency_cm-1": 166, "symmetry": "B1u (∥ c)", "relative_intensity": 79, "raman_active": false, "kinetic_energy": "Se 72%"}, {"frequency_cm-1": 174, "symmetry": "B3g", "relative_intensity": null, "raman_active": true, "kinetic_energy": "Se 57%, Ho 39%"}, {"frequency_cm-1": 174, "symmetry": "B2u (∥ b)", "relative_intensity": 7, "raman_active": false, "kinetic_energy": "Se 85%"}, {"frequency_cm-1": 175, "symmetry": "Ag", "relative_intensity": null, "raman_active": true, "kinetic_energy": "Se 67%, Ho 29%"}, {"frequency_cm-1": 183, "symmetry": "B2u (∥ b)", "relative_intensity": 6, "raman_active": false, "kinetic_energy": "Se 72%"}, {"frequency_cm-1": 187, "symmetry": "Ag", "relative_intensity": null, "raman_active": true, "kinetic_energy": "Se 54%, Cu 26%, Ho 16%", "motion": "stretches Cu–Se"}, {"frequency_cm-1": 190, "symmetry": "B3u (∥ a)", "relative_intensity": 13, "raman_active": false, "kinetic_energy": "Se 62%, Cu 33%", "motion": "stretches Cu–Se"}, {"frequency_cm-1": 190, "symmetry": "B1g", "relative_intensity": null, "raman_active": true, "kinetic_energy": "Se 62%, Cu 33%", "motion": "stretches Cu–Se"}, {"frequency_cm-1": 195, "symmetry": "B3g", "relative_intensity": null, "raman_active": true, "kinetic_energy": "Se 80%, Ho 17%"}, {"frequency_cm-1": 198, "symmetry": "B3g", "relative_intensity": null, "raman_active": true, "kinetic_energy": "Se 79%, Cu 18%", "motion": "stretches Cu–Se"}, {"frequency_cm-1": 201, "symmetry": "Ag", "relative_intensity": null, "raman_active": true, "kinetic_energy": "Se 87%", "motion": "stretches Cu–Se"}, {"frequency_cm-1": 204, "symmetry": "B1u (∥ c)", "relative_intensity": 2, "raman_active": false, "kinetic_energy": "Se 88%", "motion": "stretches Cu–Se"}, {"frequency_cm-1": 215, "symmetry": "B2u (∥ b)", "relative_intensity": 3, "raman_active": false, "kinetic_energy": "Se 73%, Ho 17%", "motion": "stretches Cu–Se"}]}, "ground_state": {"method": "r²SCAN+rVV10", "program": "our DFT code", "energy_above_hull_meV_per_atom": 0, "magnetic_order_without_4f_moments": "none"}, "notes_on_the_results": {"notes": ["The second strongest line, at 133 cm⁻¹, is 88% as strong as the strongest, so a small error could make them change places.", "The Born charges, as means over directions and each element's atoms, are 1.22 for K, 3.97 for Ho, 0.46 for Cu and −2.41 for Se. A line's dipole needn't follow from the mean Born charges, since their principal values run from −3.69 to −1.22 for Se."]}, "run_times": {"this_property": ["Our DFT code, r²SCAN+rVV10 finite-difference Γ-point phonons with their ground state (16 atoms, 80 k-points): 17 min on 16 vCPUs (AMD EPYC).", "Our DFT code, r²SCAN DFPT permittivity and Born charges with their ground state (16 atoms, 80 k-points, 384-point k-mesh for the field's response in a reduced basis): 11 min on 16 vCPUs (AMD EPYC).", "Together these used 7.4 vCPU-hours."]}}